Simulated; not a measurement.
{"formula": "Al5O6(BO3)", "space_group": "Cmc2_1", "property": "Seebeck coefficient against doping and temperature", "of": {"carriers": "electrons"}, "method": {"name": "Boltzmann equation at a constant relaxation time, on HSE06's bands with spin–orbit coupling, as our own script fitted them to its levels and r²SCAN's", "program": "The DFT code and BoltzTraP2 26.3.1"}, "notes": ["BoltzTraP2 interpolated the bands from 78 k-points that symmetry leaves distinct, and misses further points near the edges by about 2 meV.", "Each mass is that of one parabolic band with as many electrons and the same conductivity or Seebeck coefficient.", "The values without an axis are for grains of all orientations side by side.", "While one sign of carrier conducts, the coefficient depends on how the relaxation time changes with energy, and not on its length. The second set of values has scattering in proportion to the density of states, which in doped crystals missed measurements by more, nearly always falling short, and sometimes had the wrong sign.", "The highest power factor is sought among the dopings of 10¹⁷ to 10²¹ per cm³ that give the coefficient the carriers' own sign, and leave the Fermi level within 0.5 eV of the gap.", "Doping only moves the Fermi level in the static crystal's bands, which is crude at 10²¹ per cm³. Phonon drag and polarons are left out, and whether the crystal can be so doped or so heated isn't calculated.", "The remaining notes are on the crystal's structure and ground state.", "The gap in r²SCAN is typically 20 to 30% too narrow, by our tests."], "caution": "Some of these results are doubtful; see the notes after them.", "structure": {"cell": {"a": 5.678, "b": 14.997, "c": 7.698}, "sites": [["Al", "4a", 0, 0.0563, 0.0001], ["Al", "4a", 0, 0.2031, 0.3508], ["Al", "4a", 0, 0.2444, 0], ["Al", "8b", 0.248, 0.116, 0.6844], ["B", "4a", 0, 0.4847, 0.4623], ["O", "4a", 0, 0.0456, 0.6115], ["O", "4a", 0, 0.1478, 0.1473], ["O", "4a", 0, 0.1695, 0.8161], ["O", "4a", 0, 0.3088, 0.2489], ["O", "4a", 0, 0.4536, 0.0911], ["O", "8b", 0.2104, 0.4523, 0.398], ["O", "8b", 0.2428, 0.1903, 0.4843]], "relaxed_in": "r²SCAN", "starting_structure": "a calculated one from the Materials Project"}, "values": {"net_doping_per_cm3": [1e+18, 1e+19, 1e+20, 1e+21], "seebeck_coefficient_microvolt_per_K": {"300 K": [-401, -211, -68, null], "600 K": [-492, -296, -122, null], "900 K": [-545, -348, -164, null]}, "seebeck_coefficient_with_scattering_by_density_of_states_microvolt_per_K": {"300 K": [-352, -168, -45, null], "600 K": [-444, -250, -87, null], "900 K": [-496, -300, -123, null]}, "seebeck_coefficient_by_axis_microvolt_per_K": {"a": {"300 K": [-401, -211, -68, null], "600 K": [-492, -296, -123, null], "900 K": [-545, -348, -164, null]}, "b": {"300 K": [-401, -211, -67, null], "600 K": [-492, -296, -122, null], "900 K": [-545, -348, -164, null]}, "c": {"300 K": [-401, -211, -68, null], "600 K": [-492, -296, -122, null], "900 K": [-545, -348, -164, null]}}, "conductivity_over_relaxation_time_1e18_per_ohm_m_s": {"300 K": [0.057, 0.57, 5.5, null], "600 K": [0.056, 0.56, 5.4, null], "900 K": [0.055, 0.54, 5.3, null]}, "conductivity_over_relaxation_time_by_axis_1e18_per_ohm_m_s": {"a": {"300 K": [0.055, 0.55, 5.3, null], "600 K": [0.054, 0.54, 5.3, null], "900 K": [0.053, 0.53, 5.2, null]}, "b": {"300 K": [0.057, 0.56, 5.5, null], "600 K": [0.055, 0.55, 5.4, null], "900 K": [0.054, 0.54, 5.3, null]}, "c": {"300 K": [0.059, 0.59, 5.7, null], "600 K": [0.058, 0.58, 5.6, null], "900 K": [0.056, 0.56, 5.5, null]}}, "fermi_level_above_the_conduction_band_bottom_eV": {"300 K": [-0.06, 0.01, 0.15, null], "600 K": [-0.17, -0.04, 0.14, null], "900 K": [-0.3, -0.11, 0.12, null]}, "conductivity_mass_in_electron_masses": {"300 K": [0.5, 0.5, 0.51, null], "600 K": [0.51, 0.51, 0.52, null], "900 K": [0.52, 0.52, 0.53, null]}, "seebeck_mass_in_electron_masses": {"300 K": [0.49, 0.49, 0.5, null], "600 K": [0.49, 0.49, 0.5, null], "900 K": [0.5, 0.5, 0.5, null]}, "highest_power_factor_over_relaxation_time_1e10_W_per_m_K2_s": {"300 K": 2.9, "600 K": 8.1, "900 K": 15}, "doping_at_that_power_factor_per_cm3": {"300 K": 3e+19, "600 K": 9e+19, "900 K": 2e+20}, "seebeck_coefficient_at_that_power_factor_microvolt_per_K": {"300 K": -128, "600 K": -132, "900 K": -133}, "gap_of_these_bands_eV": 6.79}, "ground_state": {"method": "r²SCAN", "program": "dft", "energy_above_hull_meV_per_atom": 0, "magnetic_order": "none"}, "notes_on_the_results": {"notes": ["The bands are r²SCAN's, corrected by a fit to HSE06's own levels at 38 k-points. Near the edges the fit misses a point that is left out of it by about 1 meV, on average.", "The bands have a gap of 6.79 eV, against a gap of 5.63 eV in r²SCAN with spin–orbit coupling.", "Within 0.3 eV of their bottom, the conduction bands have minima at Γ (one valley).", "A null Seebeck coefficient at one doping is where the Fermi level would lie over 0.5 eV beyond the gap, which wasn't calculated."], "on_the_method": {"known_error": "In our only tests with gaps over 1 eV in r²SCAN, on three oxides and TiCoSb, whose gaps reach 2.2 eV, it fell short of all 14 measured coefficients, typically by a third."}}, "run_times": {"this_property": ["r²SCAN+SOC single point with band energies, 4 runs (30 atoms, 36 k-points): from 24 s (bands at 8 k-points) to 68 s (bands at 61 k-points) on 16 vCPUs (AMD EPYC), summing to 2.9 min.", "Gaussian-process model of a hybrid's correction to the bands, 3 runs: 1 to 2 s each on 4 vCPUs (AMD EPYC), summing to 4 s.", "HSE06+SOC single point with band energies, 4 runs (30 atoms, 3×3×3 k-mesh, light settings): from 2.3 min (bands at 6 k-points) to 2.9 min (bands at 9 k-points) on 32 vCPUs (AMD EPYC), summing to 10 min.", "BoltzTraP2, band interpolation and Boltzmann transport (30 atoms, 32 bands, 78 irreducible k-points): 7 s on 4 vCPUs (AMD EPYC).", "BoltzTraP2, band interpolation and search for valleys (30 atoms, 32 bands, 78 irreducible k-points): 2 s on 4 vCPUs (AMD EPYC).", "Together these used 6.3 vCPU-hours."]}}